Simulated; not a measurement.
{"fragment": "SiH3F", "formula": "SiH3F", "face": "C54-TiSi₂(131)", "about": "Part of a network of reactions for the thermal atomic layer deposition of TiSi2 on itself. The slab was cut from the crystal at rev-vdW-DF2's lattice (a = 4.805, b = 8.267, c = 8.541 Å), and is 7.5 Å thick, with its lowest 50% of atoms held and Si and Ti outermost. In rev-vdW-DF2 its surface energy is 10% above that of the lowest face that was tried, (111), at chemical potentials midway between those of the film's equilibria with its two neighbouring solids. In rev-vdW-DF2's tests of this slab with Cl, CO and an adatom, a finer k-mesh than the energies' moved an energy of adsorption by up to 0.01 eV (0.8%), a wider cell (where the site was the same) by 0.008 eV (0.5%), and more held layers by 0.01 eV (0.7%), where the percentages are of those energies' mean size. By rev-vdW-DF2's static energies this ending would take up more Si even at the film's Si-poor limit, so a lone fragment here binds to a face that would probably be partly covered. The film is taken to be this form of the crystal, though it may grow in another, or be amorphous.", "method": "Plane-wave PAW DFT. rev-vdW-DF2 made the structures and vibrations, from starts that learned potentials proposed, and r²SCAN+rVV10, optB88-vdW and RPBE are single points on those structures. optB88-vdW is close kin to rev-vdW-DF2, so their agreement shows little, and RPBE has no dispersion, so it binds large fragments too weakly. A star marks what is adsorbed. Each fragment is alone in its cell on a clean face, where a film that grows is crowded and rough. Energies are electronic, with no zero-point energy unless they say so. The slab is Ti24Si48, with its lowest 36 atoms held, in a cell of 1.11 nm² by 25 Å, with a dipole correction. Its k-mesh is 2×2 shifted for structures and 3×3 shifted for energies, which are extrapolated from a Gaussian smearing of 0.2 eV. Each energy had a search for lower electronic states. rev-vdW-DF2's also tested for a magnet, and the other methods have spin only where it found one. Free molecules and solids were relaxed in rev-vdW-DF2 too, in cells and meshes of their own, and each method has one cutoff for them and the slab. Atoms count as bonded within 1.22 times the sum of their covalent radii plus 0.1 Å, and hollows of different stacking aren't told apart. Wavenumbers are with the slab held still, so by the reduced mass the stretch of a bond to one of its atoms is too low, by up to about half where that atom is much the lighter.", "search": "The learned potential PET-MAD relaxed 40 starts, which were made by bringing the free molecule down onto the face, and as that could put its centre on the slab, 24 more that were docked. It then tried 16 changes to the lowest. Another learned potential relaxed 96 more starts. DFT relaxed 5 of the proposed structures.", "known_errors": ["Against 9 binding energies of H, O and small molecules on Ru, Rh and Ir, derived from measurements, the mean absolute error was 0.33 eV (29% of the mean size) in rev-vdW-DF2, 0.49 (43%) in r²SCAN+rVV10, 0.33 (29%) in optB88-vdW and 0.29 (25%) in RPBE. In rev-vdW-DF2, all of them were too strong. RPBE's error is mostly that of NH₃ and two alkanes, which it binds too weakly or not at all. In rev-vdW-DF2, 7 differences between them of over 0.2 eV (0.61 on average) were 25% off, and 100% had the right sign. So rev-vdW-DF2 missed our pass mark (0.2 eV and 25%, with differences under 50% off and 85% right in sign). Trends between faces are barely tested. No measured case had a halogen, a precursor or a large ligand, or was on Mo or a compound.", "A random 75 early fragments were searched again, about three times as hard and from another seed. In rev-vdW-DF2 that found a state over 0.1 eV lower (3% of a mean formation energy) in 6 of them, by at most 0.8 eV. The larger ones among them had had about 50 to 65 starts on PET-MAD, where later ones have 112."], "adsorption_energy_eV": {"reaction": "SiH3F(g) → SiH3F*", "rev-vdW-DF2": -1.31, "r²SCAN+rVV10": -1.41, "optB88-vdW": -1.22, "RPBE": -0.63, "range": "0.78 eV, 68% of their mean size (0.19 eV without RPBE)", "signs": "agree"}, "formation_energy_eV": {"reaction": "HF(g) + SiH4(g) → SiH3F* + H2(g)", "rev-vdW-DF2": -2.41, "r²SCAN+rVV10": -2.57, "optB88-vdW": -2.38, "RPBE": -1.61, "range": "0.96 eV, 43% of their mean size (0.19 eV without RPBE)", "signs": "agree"}, "desorption": {"about": "Whole, by detailed balance with an ideal gas, assuming that every collision sticks with no barrier, on 15 sites a nm². It may react sooner. The adsorbate's atoms vibrate harmonically on a rigid slab, with imaginary modes and those under 50 cm⁻¹ raised to that, which understates the entropy of what is loosely bound.", "°C": [200, 300, 400], "rev-vdW-DF2_zero_point_change_on_adsorbing_eV": 0.01, "free_energy_of_adsorption_at_10_Pa_eV": {"rev-vdW-DF2": [-0.09, 0.16, 0.41], "r²SCAN+rVV10": [-0.19, 0.06, 0.3], "optB88-vdW": [0.0, 0.25, 0.5], "RPBE": [0.59, 0.84, 1.09]}, "log10_rate_constant_per_s": {"rev-vdW-DF2": [3.1, 5.4, 7.0], "r²SCAN+rVV10": [2.0, 4.5, 6.3], "optB88-vdW": [4.0, 6.2, 7.7], "RPBE": [10.3, 11.4, 12.1], "range": [8.3, 6.9, 5.8], "range_without_RPBE": [2.0, 1.7, 1.4]}}, "in_rev-vdW-DF2": {"bonded": "Si to 1 Si and 2 Ti; H to 1 Ti (×2)", "bonds_to_the_slab_Å": {"Si2–Ti(s)": [2.62, 2.7], "Si2–Si(s)": [2.84], "H4–Ti(s)": [1.83], "H5–Ti(s)": [1.88]}, "own_bonds_Å": {"F1–Si2": 1.64, "Si2–H3": 1.49, "Si2–H4": 1.66, "Si2–H5": 1.63}, "bader_charge_e": -0.62, "bader_charges_e": {"F1": -0.87, "Si2": 2.14, "H3": -0.65, "H4": -0.59, "H5": -0.64}, "work_function_eV": {"clean": 4.38, "with_it": 4.81}, "d_band_centre_of_the_bonded_atoms_when_clean_eV": 1.09, "largest_move_of_a_slab_atom_Å": 0.18, "wavenumbers_cm-1": "63 95 154 225 284 492 590 761 766 788 1205 1291 1446 1487 2154", "poses_and_their_eV_above_it_on_the_structures_mesh": [["Si to 1 Si and 2 Ti; H to 1 Ti (×2)", 0.0], ["F to 1 Ti; Si to 2 Ti; H to 1 Ti", 0.04], ["Si to 2 Ti; H to 1 Ti (×2)", 0.07], ["F to 1 Ti; Si to 1 Si and 1 Ti; H to 1 Ti (×2)", 0.18], ["F to 1 Ti; Si to 2 Si and 2 Ti; H to 1 Ti (×2)", 0.2]], "structure_Å": "F1 0.00 0.00 2.70; Si2 1.32 0.45 1.84; H3 2.41 0.56 2.84; H4 1.66 -1.06 1.25; H5 0.96 2.04 1.79; Ti(s) 1.58 -0.64 -0.53; Ti(s) 0.69 2.27 -0.06; Si(s) 3.29 1.16 -0.08"}, "run_times": ["a search for a fragment's poses with the learned potential PET-MAD (77 atoms): 316 s on 16 vCPUs (AMD EPYC).", "relaxations with a learned potential, and not DFT (77 atoms): 16 s on one shared H100.", "rev-vdW-DF2 relaxation of a slab, 6 runs (72 to 77 atoms): 31 to 116 s each on 16 vCPUs (AMD EPYC, Intel Xeon).", "rev-vdW-DF2 single point on a slab, with a search for lower electronic states, 4 runs (72 to 77 atoms): 14 to 344 s each on 16 vCPUs (AMD EPYC).", "r²SCAN+rVV10 single point on a slab, with a search for lower electronic states, 2 runs (72 to 77 atoms): 104 to 183 s each on 16 vCPUs (AMD EPYC).", "optB88-vdW single point on a slab, with a search for lower electronic states, 2 runs (72 to 77 atoms): 31 to 108 s each on 16 vCPUs (AMD EPYC, Intel Xeon).", "RPBE single point on a slab, with a search for lower electronic states, 2 runs (72 to 77 atoms): 36 to 40 s each on 16 vCPUs (AMD EPYC, Intel Xeon).", "rev-vdW-DF2 force constants of an adsorbate by finite differences in the DFT code (77 atoms): 363 s on 16 vCPUs (Intel Xeon)."]}